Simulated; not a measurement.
{"formula": "Be2TeS", "space_group": "I-42d", "property": "phonon spectrum", "method": {"name": "harmonic phonons by finite displacements in r²SCAN", "program": "The DFT code for the forces and phonopy 4.13 for the interpolation, with our own scripts for the force constants and sums", "known_error": "In our tests of r²SCAN on insulators without moments, the highest optical frequency at Γ, without any longitudinal shift, was typically 1.3% from the measured one (91 crystals) and the entropy at 298 K 1.2% (62), with nine in ten within about 6 and 4%, but one soft polar mode was 30% too low."}, "notes": ["The force constants are from frozen waves at 10 distinct wavevectors, on a superlattice that is at least 14 Å across.", "The LO–TO splitting is from Born charges and ε∞ found by perturbation theory with r²SCAN.", "The sums over the modes are given whether or not the crystal survives to each temperature, and leave out anharmonicity and thermal expansion.", "An instability between the calculated wavevectors could be missed, as could a weak one to a uniform strain.", "The Debye temperature is that of a Debye spectrum with the same mean frequency, and can lie far from the usual one, which rests on the sound waves.", "The dispersion's lines are in the reciprocal axes of the conventional cell, and run from Γ up to the wave that doubles the primitive cell. A point with * is interpolated, which is least sure for the lowest branches, and can make a real mode imaginary. At ζ = 0 the longitudinal modes have their shift for that direction.", "Wavevectors q are in the reciprocal axes of the conventional cell.", "The values leave out spin–orbit coupling.", "The remaining notes are on the crystal's structure and ground state.", "The gap in r²SCAN is typically 20 to 30% too narrow, by our tests.", "With spin–orbit coupling a gap in r²SCAN is usually too narrow, so it needn't be nearer the real one than the gap without."], "values": {"has_imaginary_modes": false, "highest_frequency_cm-1": 593, "optical_frequencies_at_gamma_cm-1": [127, 127, 147, 194, 215, 215, 267, 267, 307, 432, 432, 452, 452, 474, 480, 501, 504, 506, 506, 512, 590], "frequencies_at_zone_boundary_cm-1": {"q = (1/2, 1/2, 0)": [88, 88, 97, 97, 119, 119, 191, 191, 240, 240, 287, 287, 464, 464, 470, 470, 477, 477, 488, 488, 522, 522, 555, 555], "q = (1/2, 0, 1/2)": [88, 104, 113, 126, 129, 131, 197, 204, 222, 246, 269, 286, 448, 454, 461, 462, 472, 479, 480, 489, 502, 526, 548, 570], "q = (0, 0, 1)": [97, 97, 105, 105, 119, 119, 191, 191, 229, 229, 280, 280, 432, 432, 444, 444, 471, 471, 477, 477, 568, 568, 591, 591]}, "dispersion_cm-1": {"(ζ, 0, 0)": {"ζ = 0": [0, 0, 0, 127, 127, 147, 194, 215, 215, 267, 267, 307, 432, 432, 452, 453, 474, 480, 501, 504, 506, 512, 578, 590], "ζ = 1/4*": [57, 61, 83, 127, 133, 137, 187, 212, 214, 266, 268, 299, 436, 440, 457, 457, 473, 479, 483, 505, 511, 516, 563, 577], "ζ = 1/2": [92, 99, 102, 120, 135, 142, 189, 204, 222, 260, 268, 279, 444, 456, 459, 472, 473, 479, 479, 486, 497, 526, 543, 578], "ζ = 3/4*": [96, 99, 105, 118, 121, 134, 191, 200, 234, 236, 271, 276, 434, 443, 444, 453, 473, 478, 479, 484, 539, 554, 569, 583], "ζ = 1": [97, 97, 105, 105, 119, 119, 191, 191, 229, 229, 280, 280, 432, 432, 444, 444, 471, 471, 477, 477, 568, 568, 591, 591]}, "(ζ, ζ, 0)": {"ζ = 0": [0, 0, 0, 127, 127, 147, 194, 215, 215, 267, 267, 307, 432, 432, 452, 453, 474, 480, 501, 504, 506, 512, 578, 590], "ζ = 1/8*": [34, 44, 66, 125, 132, 141, 188, 213, 215, 266, 268, 303, 435, 436, 454, 455, 474, 480, 496, 503, 508, 515, 576, 576], "ζ = 1/4": [64, 82, 108, 119, 127, 132, 179, 207, 215, 264, 275, 296, 445, 448, 462, 462, 474, 481, 487, 496, 514, 518, 553, 566], "ζ = 3/8*": [83, 93, 108, 113, 117, 121, 178, 207, 218, 257, 282, 290, 456, 462, 470, 471, 474, 481, 486, 490, 509, 533, 551, 551], "ζ = 1/2": [88, 88, 97, 97, 119, 119, 191, 191, 240, 240, 287, 287, 464, 464, 470, 470, 477, 477, 488, 488, 522, 522, 555, 555]}, "(0, 0, ζ)": {"ζ = 0": [0, 0, 0, 127, 127, 147, 194, 215, 215, 267, 267, 307, 432, 432, 452, 452, 474, 480, 504, 506, 506, 512, 569, 590], "ζ = 1/4*": [32, 32, 44, 125, 125, 144, 193, 211, 211, 269, 269, 300, 432, 432, 454, 454, 464, 470, 503, 503, 521, 527, 570, 590], "ζ = 1/2": [61, 61, 81, 120, 120, 137, 194, 203, 203, 274, 274, 282, 432, 432, 452, 457, 457, 457, 496, 496, 549, 550, 571, 590], "ζ = 3/4*": [84, 84, 106, 113, 113, 128, 194, 194, 205, 257, 278, 278, 432, 432, 445, 448, 464, 464, 485, 485, 564, 567, 579, 593], "ζ = 1": [97, 97, 105, 105, 119, 119, 191, 191, 229, 229, 280, 280, 432, 432, 444, 444, 471, 471, 477, 477, 568, 568, 591, 591]}}, "density_of_states": {"bin_width_cm-1": 40, "percent_of_modes": [0, 2, 13, 9, 5, 7, 9, 3, 0, 0, 2, 23, 11, 9, 5]}, "mean_frequency_cm-1": 333, "mean_frequency_by_element_cm-1": {"Be": 463, "Te": 129, "S": 276}, "debye_temperature_of_the_mean_frequency_K": 639, "widest_gap_cm-1": 125, "branch_groups": [{"branches": 6, "range_cm-1": [0, 147], "kinetic_energy_percent": {"Te": 89}}, {"branches": 6, "range_cm-1": [177, 307], "kinetic_energy_percent": {"S": 77, "Be": 15}}, {"branches": 12, "range_cm-1": [432, 593], "kinetic_energy_percent": {"Be": 90}}], "zero_point_energy_meV_per_atom": 61.9, "vibrational_free_energy_meV_per_atom": {"50 K": 62, "100 K": 60, "200 K": 50, "298 K": 33, "600 K": -58, "1000 K": -234}, "vibrational_entropy_J_per_K_mol_atoms": {"50 K": 1.5, "100 K": 5.4, "200 K": 13.6, "298 K": 20.7, "600 K": 35.9, "1000 K": 48.1}, "isochoric_heat_capacity_J_per_K_mol_atoms": {"50 K": 3.4, "100 K": 8.3, "200 K": 15.6, "298 K": 19.6, "600 K": 23.4, "1000 K": 24.4}, "isochoric_specific_heat_at_298_K_J_per_g_K": 0.442, "mean_on_site_force_constant_N_per_m": {"Be": 119, "Te": 166, "S": 166}, "rms_displacement_along_one_axis_at_298_K_Å": {"Be": 0.092, "Te": 0.075, "S": 0.076}, "rms_displacement_along_one_axis_at_0_K_Å": {"Be": 0.068, "Te": 0.035, "S": 0.047}, "rms_displacement_by_axis_at_298_K_Å": {"Be": {"c": 0.092, "perpendicular to c": 0.092}, "Te": {"c": 0.076, "perpendicular to c": 0.075}, "S": {"c": 0.077, "perpendicular to c": 0.076}}}, "structure": {"cell": {"a": 5.266, "c": 10.492}, "sites": [["Be", "8d", 0.2965, 0.25, 0.125], ["Te", "4a", 0, 0, 0], ["S", "4b", 0, 0, 0.5]], "relaxed_in": "r²SCAN", "starting_structure": "a calculated one from the Alexandria database"}, "ground_state": {"method": "r²SCAN", "program": "dft", "energy_above_hull_meV_per_atom": 72, "magnetic_order": "none"}, "notes_on_the_results": {"notes": ["The optical frequencies at Γ are without the shift of the longitudinal modes, which takes none above the highest.", "The zone's boundary is listed only where a wave doubles the cell. The softest mode there has 92% of its kinetic energy on Te. Te moves furthest."]}, "run_times": {"this_property": ["r²SCAN single point, 31 runs: from 12 s (8 atoms, 128 k-points) to 32 s (16 atoms, 64 k-points) on 4 vCPUs (AMD EPYC), summing to 12 min.", "r²SCAN single point, 38 runs (32 atoms, 32 k-points): 13 to 24 s each on 16 vCPUs (AMD EPYC), summing to 11 min.", "r²SCAN DFPT permittivity and Born charges with their ground state (8 atoms, 5×5×5 k-mesh, further k-points of its own for the field's response): 10 s on 16 vCPUs (AMD EPYC).", "phonopy, phonon spectrum and thermal properties from given force constants (8 atoms): 2 s on 4 vCPUs (Intel Xeon).", "phonopy, phonon density of states from given force constants (8 atoms): 2 s on 4 vCPUs (Intel Xeon).", "phonopy, phonon dispersion from given force constants (8 atoms): 2 s on 4 vCPUs (Intel Xeon).", "Together these used 3.9 vCPU-hours."]}}